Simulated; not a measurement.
{"material": "amorphous Ta₀.₆Sm₀.₄O₂.₁ on GaN", "family": "amorphous insulators on GaN and silicon carbide", "design": {"channel": "GaN", "host": "Ta", "guest": "Sm", "share": 0.4, "nitrogen": 0}, "what": "one periodic stack of amorphous Ta₀.₆Sm₀.₄O₂.₁ and GaN(0001), with two interfaces", "formula": "Ga120Sm13Ta19H18N120O76", "method": "Quenched from the melt with the learned potential PET-MAD, and partly relaxed in r²SCAN (our DFT code) with the channel's inner planes held. The barriers use this stack's line-up, HSE06 edges for the channel, and dielectric-dependent PBE0 edges for the vibrating glass. The channel is two mirrored halves, whose backs are capped with hydrogen and face each other across a gap.", "check_against_measurements": {"summary": "Barriers for holes were compared with 18 photoemission values from three groups, mostly of simple oxides on GaN. A change of insulator within one group's values was 0.63 eV off, against 1.03 eV for predicting no change, but among the metal oxides alone it was hardly better than predicting no change. Barriers for electrons failed the same check (1.6 eV off, no better than no change), and oxynitrides, the interface's own dipole and the other properties are unchecked.", "properties": {"barrier for holes": {"bar": "missed, with an error in a change of 0.63 eV, where 0.5 was allowed and predicting no change gives 1.03", "least_change_taken_as_resolved": "0.65 eV"}}, "failed": {"barrier for electrons": "an error in a change of 1.63 eV, against a bar of 0.50 and 1.60 for predicting no change"}}, "known_limit": "Against 12 measured cases on GaN and SiC, ten of this method's conduction edges were within about 0.8 eV, as often high as low. MgO's was about 3 eV too low, and that of an oxide of Al and Ti 1.5 eV too high. So a change in the barrier for electrons between insulators was no better than predicting none. Where our DFT code holds a lanthanide's 4f shell in the core, it uses pslibrary's PAW files with an added f projector. That projector was set by agreement with VASP, so a repeat in VASP isn't wholly independent.", "caveats": ["The learned potential treated Sm as Y. DFT has Sm with its 4f shell in the core, so the edges leave out any 4f levels.", "By our own rule, a cell is partly crystallised if its cations' strongest Bragg peak is over half a perfect crystal's. Glassy ones have 0.15 to 0.4 of it, and some lie between.", "The hybrid's gaps of these glasses can miss those of real films by about 2 eV either way. Silica's is 9.9 eV against a measured 8.9 (Afanas'ev and Stesmans, 2000), and MgO's barriers on GaN are 2.3 eV for holes and 0.1 for electrons, against a measured 1.2 and 2.8 (Supardan and colleagues, 2019)."], "against_photoemission": "This very pair wasn't compared. In the check's Ta₂O₅ on GaN, the insulator's conduction edge over the channel's valence edge is 0.78 eV above one group's measured value, and the barrier for holes is 0.44 eV above one group's measured value. This design may miss by another amount.", "quench_ps": 13.8, "partly_crystallised": false, "strongest_bragg_peak_of_the_cations": 0.25, "barriers_ev": {"electrons": 1.55, "holes": 1.07}, "r2scan_gap_at_one_k_point_ev": 2.431, "largest_force_left_ev_angstrom": 0.296, "structure_from_learned_potential": {"lattice_angstrom": [[9.567, 5.524, 0.0], [-9.567, 5.524, 0.0], [0.0, 0.0, 45.39]], "sites_fractional": [["Ga", 0.9921, 0.4959, 0.6174], ["Ga", 0.1658, 0.8332, 0.6197], ["Ga", 0.9984, 0.9982, 0.618], ["Ga", 0.1576, 0.33, 0.6197], ["Ga", 0.3279, 0.666, 0.6152], ["Ga", 0.3297, 0.1679, 0.6218], ["Ga", 0.4947, 0.497, 0.6182], ["Ga", 0.6629, 0.8297, 0.6186], ["Ga", 0.5009, 0.9992, 0.6173], ["Ga", 0.6617, 0.3371, 0.6202], ["Ga", 0.8343, 0.665, 0.6148], ["Ga", 0.8306, 0.1626, 0.6168], ["N", 0.1581, 0.6648, 0.6039], ["N", 0.3326, 0.0011, 0.6054], ["N", 0.163, 0.1667, 0.6051], ["N", 0.3273, 0.4963, 0.6044], ["N", 0.4997, 0.8316, 0.6031], ["N", 0.4942, 0.3306, 0.6046], ["N", 0.6627, 0.6629, 0.6039], ["N", 0.8299, 0.9952, 0.6038], ["N", 0.665, 0.1701, 0.6053], ["N", 0.8273, 0.4954, 0.6031], ["N", 0.0033, 0.8348, 0.6032], ["N", 0.9957, 0.3317, 0.6031], ["Ga", 0.1647, 0.6668, 0.5609], ["Ga", 0.3327, 0.0006, 0.5619], ["Ga", 0.1668, 0.1671, 0.5619], ["Ga", 0.3323, 0.4986, 0.5612], ["Ga", 0.5008, 0.8335, 0.5605], ["Ga", 0.4989, 0.3323, 0.5617], ["Ga", 0.6655, 0.666, 0.5609], ["Ga", 0.8331, 0.999, 0.561], ["Ga", 0.6665, 0.1679, 0.5615], ["Ga", 0.8322, 0.4985, 0.5606], ["Ga", 0.0017, 0.8343, 0.5607], ["Ga", 0.0003, 0.3334, 0.5608], ["N", 0.0, 0.5, 0.5468], ["N", 0.1667, 0.8333, 0.5468], ["N", 0.0, 0.0, 0.5468], ["N", 0.1667, 0.3333, 0.5468], ["N", 0.3333, 0.6667, 0.5468], ["N", 0.3333, 0.1667, 0.5468], ["N", 0.5, 0.5, 0.5468], ["N", 0.6667, 0.8333, 0.5468], ["N", 0.5, 0.0, 0.5468], ["N", 0.6667, 0.3333, 0.5468], ["N", 0.8333, 0.6667, 0.5468], ["N", 0.8333, 0.1667, 0.5468], ["Ga", 0.0, 0.5, 0.5037], ["Ga", 0.1667, 0.8333, 0.5037], ["Ga", 0.0, 0.0, 0.5037], ["Ga", 0.1667, 0.3333, 0.5037], ["Ga", 0.3333, 0.6667, 0.5037], ["Ga", 0.3333, 0.1667, 0.5037], ["Ga", 0.5, 0.5, 0.5037], ["Ga", 0.6667, 0.8333, 0.5037], ["Ga", 0.5, 0.0, 0.5037], ["Ga", 0.6667, 0.3333, 0.5037], ["Ga", 0.8333, 0.6667, 0.5037], ["Ga", 0.8333, 0.1667, 0.5037], ["N", 0.1667, 0.6667, 0.4896], ["N", 0.3333, 1.0, 0.4896], ["N", 0.1667, 0.1667, 0.4896], ["N", 0.3333, 0.5, 0.4896], ["N", 0.5, 0.8333, 0.4896], ["N", 0.5, 0.3333, 0.4896], ["N", 0.6667, 0.6667, 0.4896], ["N", 0.8333, 1.0, 0.4896], ["N", 0.6667, 0.1667, 0.4896], ["N", 0.8333, 0.5, 0.4896], ["N", 0.0, 0.8333, 0.4896], ["N", 1.0, 0.3333, 0.4896], ["Ga", 0.1667, 0.6667, 0.4465], ["Ga", 0.3333, 1.0, 0.4465], ["Ga", 0.1667, 0.1667, 0.4465], ["Ga", 0.3333, 0.5, 0.4465], ["Ga", 0.5, 0.8333, 0.4465], ["Ga", 0.5, 0.3333, 0.4465], ["Ga", 0.6667, 0.6667, 0.4465], ["Ga", 0.8333, 1.0, 0.4465], ["Ga", 0.6667, 0.1667, 0.4465], ["Ga", 0.8333, 0.5, 0.4465], ["Ga", 0.0, 0.8333, 0.4465], ["Ga", 1.0, 0.3333, 0.4465], ["N", 0.0, 0.5, 0.4324], ["N", 0.1667, 0.8333, 0.4324], ["N", 0.0, 0.0, 0.4324], ["N", 0.1667, 0.3333, 0.4324], ["N", 0.3333, 0.6667, 0.4324], ["N", 0.3333, 0.1667, 0.4324], ["N", 0.5, 0.5, 0.4324], ["N", 0.6667, 0.8333, 0.4324], ["N", 0.5, 0.0, 0.4324], ["N", 0.6667, 0.3333, 0.4324], ["N", 0.8333, 0.6667, 0.4324], ["N", 0.8333, 0.1667, 0.4324], ["Ga", 0.0, 0.5, 0.3893], ["Ga", 0.1667, 0.8333, 0.3893], ["Ga", 0.0, 0.0, 0.3893], ["Ga", 0.1667, 0.3333, 0.3893], ["Ga", 0.3333, 0.6667, 0.3893], ["Ga", 0.3333, 0.1667, 0.3893], ["Ga", 0.5, 0.5, 0.3893], ["Ga", 0.6667, 0.8333, 0.3893], ["Ga", 0.5, 0.0, 0.3893], ["Ga", 0.6667, 0.3333, 0.3893], ["Ga", 0.8333, 0.6667, 0.3893], ["Ga", 0.8333, 0.1667, 0.3893], ["N", 0.1667, 0.6667, 0.3752], ["N", 0.3333, 1.0, 0.3752], ["N", 0.1667, 0.1667, 0.3752], ["N", 0.3333, 0.5, 0.3752], ["N", 0.5, 0.8333, 0.3752], ["N", 0.5, 0.3333, 0.3752], ["N", 0.6667, 0.6667, 0.3752], ["N", 0.8333, 1.0, 0.3752], ["N", 0.6667, 0.1667, 0.3752], ["N", 0.8333, 0.5, 0.3752], ["N", 0.0, 0.8333, 0.3752], ["N", 1.0, 0.3333, 0.3752], ["H", 0.3333, 1.0, 0.3527], ["H", 0.1667, 0.1667, 0.3527], ["H", 0.3333, 0.5, 0.3527], ["H", 0.5, 0.8333, 0.3527], ["H", 0.6667, 0.6667, 0.3527], ["H", 0.6667, 0.1667, 0.3527], ["H", 0.8333, 0.5, 0.3527], ["H", 0.0, 0.8333, 0.3527], ["H", 1.0, 0.3333, 0.3527], ["Ga", 0.0033, 0.5023, 0.0018], ["Ga", 0.1684, 0.8326, 0.9991], ["Ga", 0.006, 0.004, 0.9997], ["Ga", 0.1704, 0.3364, 0.0015], ["Ga", 0.3348, 0.6634, 0.9996], ["Ga", 0.3339, 0.1699, 0.0011], ["Ga", 0.5021, 0.4993, 0.0023], ["Ga", 0.669, 0.8333, 0.0009], ["Ga", 0.5029, 0.0019, 0.9974], ["Ga", 0.6679, 0.335, 0.0023], ["Ga", 0.8369, 0.6672, 0.0001], ["Ga", 0.8378, 0.1712, 0.0], ["N", 0.171, 0.6679, 0.014], ["N", 0.3355, 0.0008, 0.0125], ["N", 0.1689, 0.1688, 0.0155], ["N", 0.3362, 0.5003, 0.0155], ["N", 0.5013, 0.8352, 0.0131], ["N", 0.5019, 0.333, 0.0151], ["N", 0.6718, 0.6691, 0.0145], ["N", 0.836, 0.0023, 0.0128], ["N", 0.6683, 0.1666, 0.0139], ["N", 0.835, 0.5009, 0.0151], ["N", 0.0033, 0.836, 0.0137], ["N", 0.0024, 0.3349, 0.0146], ["Ga", 0.1678, 0.6672, 0.0571], ["Ga", 0.3339, 0.9998, 0.0564], ["Ga", 0.167, 0.1669, 0.0577], ["Ga", 0.3335, 0.5001, 0.0578], ["Ga", 0.4999, 0.8338, 0.0566], ["Ga", 0.5001, 0.3331, 0.0579], ["Ga", 0.668, 0.6673, 0.0574], ["Ga", 0.8341, 0.0005, 0.0568], ["Ga", 0.6665, 0.1658, 0.057], ["Ga", 0.8335, 0.5004, 0.0578], ["Ga", 0.0007, 0.8339, 0.0568], ["Ga", 0.0003, 0.3333, 0.0575], ["N", 0.0, 0.5, 0.0713], ["N", 0.1667, 0.8333, 0.0713], ["N", 0.0, 0.0, 0.0713], ["N", 0.1667, 0.3333, 0.0713], ["N", 0.3333, 0.6667, 0.0713], ["N", 0.3333, 0.1667, 0.0713], ["N", 0.5, 0.5, 0.0713], ["N", 0.6667, 0.8333, 0.0713], ["N", 0.5, 0.0, 0.0713], ["N", 0.6667, 0.3333, 0.0713], ["N", 0.8333, 0.6667, 0.0713], ["N", 0.8333, 0.1667, 0.0713], ["Ga", 0.0, 0.5, 0.1144], ["Ga", 0.1667, 0.8333, 0.1144], ["Ga", 0.0, 0.0, 0.1144], ["Ga", 0.1667, 0.3333, 0.1144], ["Ga", 0.3333, 0.6667, 0.1144], ["Ga", 0.3333, 0.1667, 0.1144], ["Ga", 0.5, 0.5, 0.1144], ["Ga", 0.6667, 0.8333, 0.1144], ["Ga", 0.5, 0.0, 0.1144], ["Ga", 0.6667, 0.3333, 0.1144], ["Ga", 0.8333, 0.6667, 0.1144], ["Ga", 0.8333, 0.1667, 0.1144], ["N", 0.1667, 0.6667, 0.1285], ["N", 0.3333, 1.0, 0.1285], ["N", 0.1667, 0.1667, 0.1285], ["N", 0.3333, 0.5, 0.1285], ["N", 0.5, 0.8333, 0.1285], ["N", 0.5, 0.3333, 0.1285], ["N", 0.6667, 0.6667, 0.1285], ["N", 0.8333, 1.0, 0.1285], ["N", 0.6667, 0.1667, 0.1285], ["N", 0.8333, 0.5, 0.1285], ["N", 0.0, 0.8333, 0.1285], ["N", 1.0, 0.3333, 0.1285], ["Ga", 0.1667, 0.6667, 0.1717], ["Ga", 0.3333, 1.0, 0.1717], ["Ga", 0.1667, 0.1667, 0.1717], ["Ga", 0.3333, 0.5, 0.1717], ["Ga", 0.5, 0.8333, 0.1717], ["Ga", 0.5, 0.3333, 0.1717], ["Ga", 0.6667, 0.6667, 0.1717], ["Ga", 0.8333, 1.0, 0.1717], ["Ga", 0.6667, 0.1667, 0.1717], ["Ga", 0.8333, 0.5, 0.1717], ["Ga", 0.0, 0.8333, 0.1717], ["Ga", 1.0, 0.3333, 0.1717], ["N", 0.0, 0.5, 0.1858], ["N", 0.1667, 0.8333, 0.1858], ["N", 0.0, 0.0, 0.1858], ["N", 0.1667, 0.3333, 0.1858], ["N", 0.3333, 0.6667, 0.1858], ["N", 0.3333, 0.1667, 0.1858], ["N", 0.5, 0.5, 0.1858], ["N", 0.6667, 0.8333, 0.1858], ["N", 0.5, 0.0, 0.1858], ["N", 0.6667, 0.3333, 0.1858], ["N", 0.8333, 0.6667, 0.1858], ["N", 0.8333, 0.1667, 0.1858], ["Ga", 0.0, 0.5, 0.2289], ["Ga", 0.1667, 0.8333, 0.2289], ["Ga", 0.0, 0.0, 0.2289], ["Ga", 0.1667, 0.3333, 0.2289], ["Ga", 0.3333, 0.6667, 0.2289], ["Ga", 0.3333, 0.1667, 0.2289], ["Ga", 0.5, 0.5, 0.2289], ["Ga", 0.6667, 0.8333, 0.2289], ["Ga", 0.5, 0.0, 0.2289], ["Ga", 0.6667, 0.3333, 0.2289], ["Ga", 0.8333, 0.6667, 0.2289], ["Ga", 0.8333, 0.1667, 0.2289], ["N", 0.1667, 0.6667, 0.243], ["N", 0.3333, 1.0, 0.243], ["N", 0.1667, 0.1667, 0.243], ["N", 0.3333, 0.5, 0.243], ["N", 0.5, 0.8333, 0.243], ["N", 0.5, 0.3333, 0.243], ["N", 0.6667, 0.6667, 0.243], ["N", 0.8333, 1.0, 0.243], ["N", 0.6667, 0.1667, 0.243], ["N", 0.8333, 0.5, 0.243], ["N", 0.0, 0.8333, 0.243], ["N", 1.0, 0.3333, 0.243], ["H", 0.3333, 1.0, 0.2654], ["H", 0.1667, 0.1667, 0.2654], ["H", 0.3333, 0.5, 0.2654], ["H", 0.5, 0.8333, 0.2654], ["H", 0.6667, 0.6667, 0.2654], ["H", 0.6667, 0.1667, 0.2654], ["H", 0.8333, 0.5, 0.2654], ["H", 0.0, 0.8333, 0.2654], ["H", 1.0, 0.3333, 0.2654], ["O", 0.865, 0.663, 0.9602], ["O", 0.4768, 0.4924, 0.6596], ["O", 0.686, 0.7244, 0.7624], ["O", 0.698, 0.1979, 0.9125], ["O", 0.1051, 0.8516, 0.7402], ["O", 0.8605, 0.6941, 0.7969], ["O", 0.1558, 0.8026, 0.9588], ["Ta", 0.6506, 0.3449, 0.8032], ["Sm", 0.0027, 0.5042, 0.8672], ["O", 0.8632, 0.6797, 0.6546], ["Ta", 0.1759, 0.1923, 0.9382], ["O", 0.3482, 0.1908, 0.7895], ["Ta", 0.0607, 0.4683, 0.7486], ["O", 0.0425, 0.1426, 0.905], ["O", 0.2361, 0.1384, 0.7354], ["O", 0.4486, 0.5362, 0.7883], ["O", 0.9014, 0.0539, 0.8259], ["O", 0.3532, 0.7131, 0.8573], ["O", 0.3781, 0.951, 0.8204], ["O", 0.9145, 0.8703, 0.7124], ["O", 0.3357, 0.1935, 0.9603], ["Sm", 0.8937, 0.2431, 0.8132], ["O", 0.8109, 0.2627, 0.7097], ["Ta", 0.5122, 0.9715, 0.7935], ["O", 0.5238, 0.5172, 0.9623], ["O", 0.2213, 0.057, 0.9113], ["O", 0.3171, 0.6777, 0.655], ["O", 0.0383, 0.0395, 0.96], ["Ta", 0.8308, 0.803, 0.676], ["O", 0.8323, 0.4113, 0.8103], ["Ta", 0.1791, 0.3258, 0.8739], ["O", 0.3108, 0.336, 0.9046], ["O", 0.1254, 0.9297, 0.7994], ["O", 0.8477, 0.1588, 0.657], ["O", 0.6838, 0.8182, 0.6594], ["O", 0.5138, 0.9693, 0.6574], ["O", 0.8869, 0.4955, 0.9112], ["Ta", 0.8244, 0.348, 0.94], ["O", 0.476, 0.8007, 0.9158], ["Sm", 0.2905, 0.5786, 0.817], ["Sm", 0.6791, 0.9996, 0.9295], ["O", 0.9913, 0.9658, 0.6587], ["O", 0.1598, 0.7021, 0.9017], ["O", 0.672, 0.005, 0.8783], ["O", 0.561, 0.6186, 0.9043], ["O", 0.6157, 0.4795, 0.8287], ["O", 0.9826, 0.3073, 0.7704], ["O", 0.3804, 0.7328, 0.7089], ["Ta", 0.0055, 0.6868, 0.9343], ["O", 0.3789, 0.9941, 0.7051], ["O", 0.8583, 0.9116, 0.8761], ["Sm", 0.2952, 0.0856, 0.8314], ["O", 0.6598, 0.8213, 0.9586], ["O", 0.3846, 0.9853, 0.7629], ["O", 0.5351, 0.3055, 0.7196], ["Ta", 0.2259, 0.0016, 0.7633], ["O", 0.5478, 0.214, 0.8356], ["Sm", 0.3108, 0.5184, 0.6842], ["Ta", 0.9455, 0.318, 0.6797], ["O", 0.9499, 0.459, 0.6576], ["O", 0.2346, 0.575, 0.7665], ["O", 0.3503, 0.6358, 0.9601], ["O", 0.8373, 0.192, 0.9583], ["Ta", 0.3474, 0.8025, 0.8898], ["O", 0.6747, 0.3372, 0.9602], ["O", 0.1593, 0.1472, 0.8574], ["Ta", 0.3604, 0.8499, 0.6797], ["O", 0.985, 0.8115, 0.9101], ["O", 0.6263, 0.1921, 0.7784], ["O", 0.6349, 0.4592, 0.7728], ["O", 0.1753, 0.3301, 0.9611], ["O", 0.1107, 0.6473, 0.8236], ["Ta", 0.0578, 0.9799, 0.8863], ["O", 0.8134, 0.2874, 0.8599], ["O", 0.9841, 0.4944, 0.961], ["O", 0.5192, 0.0203, 0.9566], ["Sm", 0.1821, 0.0171, 0.6914], ["O", 0.3133, 0.1709, 0.6615], ["Ta", 0.5098, 0.6527, 0.9411], ["O", 0.099, 0.4112, 0.8951], ["Sm", 0.521, 0.4543, 0.8752], ["O", 0.4383, 0.4893, 0.7175], ["O", 0.4573, 0.7815, 0.7958], ["Sm", 0.8723, 0.6987, 0.7444], ["O", 0.6588, 0.7559, 0.8292], ["Sm", 0.4085, 0.3473, 0.754], ["Ta", 0.6446, 0.6254, 0.7986], ["O", 0.1131, 0.895, 0.8554], ["O", 0.9015, 0.6347, 0.855], ["Sm", 0.5935, 0.1326, 0.7288], ["O", 0.5921, 0.9544, 0.7532], ["O", 0.1326, 0.344, 0.6601], ["O", 0.1972, 0.8461, 0.6617], ["O", 0.0899, 0.3814, 0.8377], ["Sm", 0.4836, 0.7221, 0.7502], ["Ta", 0.7501, 0.9363, 0.8473], ["Ta", 0.0119, 0.7416, 0.8252], ["O", 0.3445, 0.45, 0.852], ["Sm", 0.4493, 0.1403, 0.9281], ["O", 0.9531, 0.5512, 0.7474], ["Ta", 0.63, 0.1662, 0.8691], ["Ta", 0.5723, 0.4383, 0.6891], ["O", 0.4282, 0.0006, 0.8863], ["O", 0.6649, 0.0475, 0.824], ["O", 0.7225, 0.6077, 0.7027], ["O", 0.5524, 0.2766, 0.8887], ["O", 0.6429, 0.3704, 0.6603], ["O", 0.1031, 0.4265, 0.7105]]}, "structure_after_r2scan": {"lattice_angstrom": [[9.567, 5.524, 0.0], [-9.567, 5.524, 0.0], [0.0, 0.0, 45.39]], "sites_fractional": [["Ga", 0.9958, 0.4973, 0.6169], ["Ga", 0.1673, 0.8328, 0.6194], ["Ga", 0.0011, 0.9981, 0.6179], ["Ga", 0.1594, 0.3283, 0.6176], ["Ga", 0.3312, 0.6672, 0.6136], ["Ga", 0.3324, 0.1686, 0.6217], ["Ga", 0.4994, 0.497, 0.6171], ["Ga", 0.6675, 0.83, 0.6195], ["Ga", 0.5035, 0.9986, 0.6171], ["Ga", 0.6642, 0.3365, 0.6201], ["Ga", 0.8371, 0.6654, 0.6141], ["Ga", 0.8313, 0.1625, 0.6166], ["N", 0.1606, 0.6655, 0.6032], ["N", 0.3351, 0.0009, 0.6054], ["N", 0.1657, 0.1654, 0.6045], ["N", 0.3306, 0.4962, 0.604], ["N", 0.5048, 0.8324, 0.6029], ["N", 0.4975, 0.3303, 0.6042], ["N", 0.6663, 0.6643, 0.6037], ["N", 0.8324, 0.9959, 0.6041], ["N", 0.6664, 0.1699, 0.605], ["N", 0.8298, 0.4951, 0.603], ["N", 0.0057, 0.8354, 0.6028], ["N", 0.9965, 0.3313, 0.6027], ["Ga", 0.1647, 0.667, 0.5605], ["Ga", 0.3332, 0.0007, 0.562], ["Ga", 0.1671, 0.1664, 0.5615], ["Ga", 0.3328, 0.4985, 0.5608], ["Ga", 0.502, 0.8341, 0.5604], ["Ga", 0.4994, 0.332, 0.5615], ["Ga", 0.666, 0.6667, 0.5608], ["Ga", 0.8333, 0.999, 0.5611], ["Ga", 0.6666, 0.168, 0.5614], ["Ga", 0.8323, 0.4982, 0.5605], ["Ga", 0.0021, 0.8346, 0.5605], ["Ga", 0.9999, 0.3333, 0.5604], ["N", 0.0, 0.5, 0.5468], ["N", 0.1667, 0.8333, 0.5468], ["N", 0.0, 0.0, 0.5468], ["N", 0.1667, 0.3333, 0.5468], ["N", 0.3333, 0.6667, 0.5468], ["N", 0.3333, 0.1667, 0.5468], ["N", 0.5, 0.5, 0.5468], ["N", 0.6667, 0.8333, 0.5468], ["N", 0.5, 0.0, 0.5468], ["N", 0.6667, 0.3333, 0.5468], ["N", 0.8333, 0.6667, 0.5468], ["N", 0.8333, 0.1667, 0.5468], ["Ga", 0.0, 0.5, 0.5037], ["Ga", 0.1667, 0.8333, 0.5037], ["Ga", 0.0, 0.0, 0.5037], ["Ga", 0.1667, 0.3333, 0.5037], ["Ga", 0.3333, 0.6667, 0.5037], ["Ga", 0.3333, 0.1667, 0.5037], ["Ga", 0.5, 0.5, 0.5037], ["Ga", 0.6667, 0.8333, 0.5037], ["Ga", 0.5, 0.0, 0.5037], ["Ga", 0.6667, 0.3333, 0.5037], ["Ga", 0.8333, 0.6667, 0.5037], ["Ga", 0.8333, 0.1667, 0.5037], ["N", 0.1667, 0.6667, 0.4896], ["N", 0.3333, 1.0, 0.4896], ["N", 0.1667, 0.1667, 0.4896], ["N", 0.3333, 0.5, 0.4896], ["N", 0.5, 0.8333, 0.4896], ["N", 0.5, 0.3333, 0.4896], ["N", 0.6667, 0.6667, 0.4896], ["N", 0.8333, 1.0, 0.4896], ["N", 0.6667, 0.1667, 0.4896], ["N", 0.8333, 0.5, 0.4896], ["N", 0.0, 0.8333, 0.4896], ["N", 1.0, 0.3333, 0.4896], ["Ga", 0.1667, 0.6667, 0.4465], ["Ga", 0.3333, 1.0, 0.4465], ["Ga", 0.1667, 0.1667, 0.4465], ["Ga", 0.3333, 0.5, 0.4465], ["Ga", 0.5, 0.8333, 0.4465], ["Ga", 0.5, 0.3333, 0.4465], ["Ga", 0.6667, 0.6667, 0.4465], ["Ga", 0.8333, 1.0, 0.4465], ["Ga", 0.6667, 0.1667, 0.4465], ["Ga", 0.8333, 0.5, 0.4465], ["Ga", 0.0, 0.8333, 0.4465], ["Ga", 1.0, 0.3333, 0.4465], ["N", 0.0, 0.5, 0.4324], ["N", 0.1667, 0.8333, 0.4324], ["N", 0.0, 0.0, 0.4324], ["N", 0.1667, 0.3333, 0.4324], ["N", 0.3333, 0.6667, 0.4324], ["N", 0.3333, 0.1667, 0.4324], ["N", 0.5, 0.5, 0.4324], ["N", 0.6667, 0.8333, 0.4324], ["N", 0.5, 0.0, 0.4324], ["N", 0.6667, 0.3333, 0.4324], ["N", 0.8333, 0.6667, 0.4324], ["N", 0.8333, 0.1667, 0.4324], ["Ga", 0.0, 0.5, 0.3893], ["Ga", 0.1667, 0.8333, 0.3893], ["Ga", 0.0, 0.0, 0.3893], ["Ga", 0.1667, 0.3333, 0.3893], ["Ga", 0.3333, 0.6667, 0.3893], ["Ga", 0.3333, 0.1667, 0.3893], ["Ga", 0.5, 0.5, 0.3893], ["Ga", 0.6667, 0.8333, 0.3893], ["Ga", 0.5, 0.0, 0.3893], ["Ga", 0.6667, 0.3333, 0.3893], ["Ga", 0.8333, 0.6667, 0.3893], ["Ga", 0.8333, 0.1667, 0.3893], ["N", 0.1667, 0.6667, 0.3752], ["N", 0.3333, 1.0, 0.3752], ["N", 0.1667, 0.1667, 0.3752], ["N", 0.3333, 0.5, 0.3752], ["N", 0.5, 0.8333, 0.3752], ["N", 0.5, 0.3333, 0.3752], ["N", 0.6667, 0.6667, 0.3752], ["N", 0.8333, 1.0, 0.3752], ["N", 0.6667, 0.1667, 0.3752], ["N", 0.8333, 0.5, 0.3752], ["N", 0.0, 0.8333, 0.3752], ["N", 1.0, 0.3333, 0.3752], ["H", 0.3333, 1.0, 0.3527], ["H", 0.1667, 0.1667, 0.3527], ["H", 0.3333, 0.5, 0.3527], ["H", 0.5, 0.8333, 0.3527], ["H", 0.6667, 0.6667, 0.3527], ["H", 0.6667, 0.1667, 0.3527], ["H", 0.8333, 0.5, 0.3527], ["H", 0.0, 0.8333, 0.3527], ["H", 1.0, 0.3333, 0.3527], ["Ga", 0.0006, 0.5022, 0.0017], ["Ga", 0.1662, 0.8335, 0.9991], ["Ga", 0.0013, 0.0044, 0.9991], ["Ga", 0.1677, 0.3374, 0.0018], ["Ga", 0.3322, 0.6646, 0.0002], ["Ga", 0.3293, 0.1695, 0.0017], ["Ga", 0.5002, 0.5013, 0.0014], ["Ga", 0.6669, 0.8348, 0.0009], ["Ga", 0.5, 0.001, 0.9984], ["Ga", 0.6652, 0.334, 0.0025], ["Ga", 0.8345, 0.6674, 0.0], ["Ga", 0.8356, 0.1713, 0.0006], ["N", 0.1678, 0.6684, 0.0141], ["N", 0.3316, 0.0012, 0.0133], ["N", 0.1644, 0.1686, 0.0155], ["N", 0.3345, 0.5007, 0.0155], ["N", 0.4995, 0.8343, 0.0138], ["N", 0.4992, 0.3342, 0.0146], ["N", 0.6698, 0.6697, 0.0143], ["N", 0.833, 0.0026, 0.0134], ["N", 0.6672, 0.1673, 0.0145], ["N", 0.8326, 0.5009, 0.0152], ["N", 0.0009, 0.8371, 0.0134], ["N", 0.0005, 0.3361, 0.0149], ["Ga", 0.1673, 0.6673, 0.0571], ["Ga", 0.3332, 0.9997, 0.0566], ["Ga", 0.1661, 0.1667, 0.0577], ["Ga", 0.3334, 0.5002, 0.0577], ["Ga", 0.4997, 0.8337, 0.0568], ["Ga", 0.4997, 0.3335, 0.0576], ["Ga", 0.6676, 0.6673, 0.0572], ["Ga", 0.8336, 0.0004, 0.0569], ["Ga", 0.6664, 0.166, 0.0572], ["Ga", 0.8334, 0.5005, 0.0577], ["Ga", 0.0004, 0.8341, 0.0566], ["Ga", 0.0, 0.3335, 0.0576], ["N", 0.0, 0.5, 0.0713], ["N", 0.1667, 0.8333, 0.0713], ["N", 0.0, 0.0, 0.0713], ["N", 0.1667, 0.3333, 0.0713], ["N", 0.3333, 0.6667, 0.0713], ["N", 0.3333, 0.1667, 0.0713], ["N", 0.5, 0.5, 0.0713], ["N", 0.6667, 0.8333, 0.0713], ["N", 0.5, 0.0, 0.0713], ["N", 0.6667, 0.3333, 0.0713], ["N", 0.8333, 0.6667, 0.0713], ["N", 0.8333, 0.1667, 0.0713], ["Ga", 0.0, 0.5, 0.1144], ["Ga", 0.1667, 0.8333, 0.1144], ["Ga", 0.0, 0.0, 0.1144], ["Ga", 0.1667, 0.3333, 0.1144], ["Ga", 0.3333, 0.6667, 0.1144], ["Ga", 0.3333, 0.1667, 0.1144], ["Ga", 0.5, 0.5, 0.1144], ["Ga", 0.6667, 0.8333, 0.1144], ["Ga", 0.5, 0.0, 0.1144], ["Ga", 0.6667, 0.3333, 0.1144], ["Ga", 0.8333, 0.6667, 0.1144], ["Ga", 0.8333, 0.1667, 0.1144], ["N", 0.1667, 0.6667, 0.1285], ["N", 0.3333, 1.0, 0.1285], ["N", 0.1667, 0.1667, 0.1285], ["N", 0.3333, 0.5, 0.1285], ["N", 0.5, 0.8333, 0.1285], ["N", 0.5, 0.3333, 0.1285], ["N", 0.6667, 0.6667, 0.1285], ["N", 0.8333, 1.0, 0.1285], ["N", 0.6667, 0.1667, 0.1285], ["N", 0.8333, 0.5, 0.1285], ["N", 0.0, 0.8333, 0.1285], ["N", 1.0, 0.3333, 0.1285], ["Ga", 0.1667, 0.6667, 0.1717], ["Ga", 0.3333, 1.0, 0.1717], ["Ga", 0.1667, 0.1667, 0.1717], ["Ga", 0.3333, 0.5, 0.1717], ["Ga", 0.5, 0.8333, 0.1717], ["Ga", 0.5, 0.3333, 0.1717], ["Ga", 0.6667, 0.6667, 0.1717], ["Ga", 0.8333, 1.0, 0.1717], ["Ga", 0.6667, 0.1667, 0.1717], ["Ga", 0.8333, 0.5, 0.1717], ["Ga", 0.0, 0.8333, 0.1717], ["Ga", 1.0, 0.3333, 0.1717], ["N", 0.0, 0.5, 0.1858], ["N", 0.1667, 0.8333, 0.1858], ["N", 0.0, 0.0, 0.1858], ["N", 0.1667, 0.3333, 0.1858], ["N", 0.3333, 0.6667, 0.1858], ["N", 0.3333, 0.1667, 0.1858], ["N", 0.5, 0.5, 0.1858], ["N", 0.6667, 0.8333, 0.1858], ["N", 0.5, 0.0, 0.1858], ["N", 0.6667, 0.3333, 0.1858], ["N", 0.8333, 0.6667, 0.1858], ["N", 0.8333, 0.1667, 0.1858], ["Ga", 0.0, 0.5, 0.2289], ["Ga", 0.1667, 0.8333, 0.2289], ["Ga", 0.0, 0.0, 0.2289], ["Ga", 0.1667, 0.3333, 0.2289], ["Ga", 0.3333, 0.6667, 0.2289], ["Ga", 0.3333, 0.1667, 0.2289], ["Ga", 0.5, 0.5, 0.2289], ["Ga", 0.6667, 0.8333, 0.2289], ["Ga", 0.5, 0.0, 0.2289], ["Ga", 0.6667, 0.3333, 0.2289], ["Ga", 0.8333, 0.6667, 0.2289], ["Ga", 0.8333, 0.1667, 0.2289], ["N", 0.1667, 0.6667, 0.243], ["N", 0.3333, 1.0, 0.243], ["N", 0.1667, 0.1667, 0.243], ["N", 0.3333, 0.5, 0.243], ["N", 0.5, 0.8333, 0.243], ["N", 0.5, 0.3333, 0.243], ["N", 0.6667, 0.6667, 0.243], ["N", 0.8333, 1.0, 0.243], ["N", 0.6667, 0.1667, 0.243], ["N", 0.8333, 0.5, 0.243], ["N", 0.0, 0.8333, 0.243], ["N", 1.0, 0.3333, 0.243], ["H", 0.3333, 1.0, 0.2654], ["H", 0.1667, 0.1667, 0.2654], ["H", 0.3333, 0.5, 0.2654], ["H", 0.5, 0.8333, 0.2654], ["H", 0.6667, 0.6667, 0.2654], ["H", 0.6667, 0.1667, 0.2654], ["H", 0.8333, 0.5, 0.2654], ["H", 0.0, 0.8333, 0.2654], ["H", 1.0, 0.3333, 0.2654], ["O", 0.8579, 0.6582, 0.9603], ["O", 0.49, 0.4931, 0.6582], ["O", 0.6869, 0.7159, 0.7632], ["O", 0.6967, 0.1827, 0.915], ["O", 0.1229, 0.8316, 0.7508], ["O", 0.8607, 0.6952, 0.7981], ["O", 0.1482, 0.8048, 0.9587], ["Ta", 0.6323, 0.3252, 0.8045], ["Sm", 0.9729, 0.4886, 0.8642], ["O", 0.8754, 0.6803, 0.6535], ["Ta", 0.1623, 0.1947, 0.9384], ["O", 0.4005, 0.2151, 0.7956], ["Ta", 0.0389, 0.4256, 0.7459], ["O", 0.0125, 0.1322, 0.9067], ["O", 0.2323, 0.1194, 0.7432], ["O", 0.45, 0.5302, 0.7882], ["O", 0.8847, 0.0307, 0.8297], ["O", 0.3496, 0.7131, 0.8568], ["O", 0.3431, 0.9466, 0.8074], ["O", 0.9495, 0.8629, 0.7114], ["O", 0.3142, 0.1877, 0.9611], ["Sm", 0.8619, 0.2132, 0.8109], ["O", 0.8481, 0.2841, 0.7123], ["Ta", 0.5083, 0.9612, 0.7884], ["O", 0.515, 0.5269, 0.9616], ["O", 0.1957, 0.0494, 0.9127], ["O", 0.3211, 0.6807, 0.653], ["O", 0.0096, 0.0393, 0.9593], ["Ta", 0.8455, 0.7994, 0.6762], ["O", 0.8151, 0.3985, 0.8162], ["Ta", 0.157, 0.3158, 0.8722], ["O", 0.2863, 0.3237, 0.9049], ["O", 0.1178, 0.9508, 0.8045], ["O", 0.8395, 0.1612, 0.6571], ["O", 0.6971, 0.8157, 0.66], ["O", 0.5201, 0.9678, 0.6569], ["O", 0.8722, 0.4878, 0.9114], ["Ta", 0.8174, 0.3434, 0.9406], ["O", 0.4693, 0.8086, 0.9163], ["Sm", 0.2756, 0.5644, 0.816], ["Sm", 0.7582, 0.0101, 0.9239], ["O", 0.9977, 0.9671, 0.6584], ["O", 0.1511, 0.6964, 0.9025], ["O", 0.6466, 0.9878, 0.8773], ["O", 0.5481, 0.6288, 0.9045], ["O", 0.6042, 0.4625, 0.8294], ["O", 0.9634, 0.2661, 0.768], ["O", 0.3784, 0.7292, 0.7072], ["Ta", 0.9993, 0.6799, 0.9347], ["O", 0.3845, 0.9946, 0.7029], ["O", 0.8289, 0.9038, 0.8824], ["Sm", 0.3035, 0.0869, 0.8384], ["O", 0.6614, 0.8293, 0.9586], ["O", 0.4191, 0.0242, 0.7576], ["O", 0.5392, 0.3037, 0.7188], ["Ta", 0.2399, 0.9902, 0.7707], ["O", 0.5506, 0.1866, 0.8374], ["Sm", 0.318, 0.5164, 0.6819], ["Ta", 0.9598, 0.3212, 0.6779], ["O", 0.9692, 0.4688, 0.6575], ["O", 0.2136, 0.5279, 0.7644], ["O", 0.3399, 0.642, 0.9606], ["O", 0.8445, 0.1974, 0.9592], ["Ta", 0.338, 0.7971, 0.8898], ["O", 0.6682, 0.3334, 0.9607], ["O", 0.1347, 0.1346, 0.8592], ["Ta", 0.3625, 0.8477, 0.6783], ["O", 0.9685, 0.7991, 0.9107], ["O", 0.6524, 0.1864, 0.7809], ["O", 0.6444, 0.4551, 0.7736], ["O", 0.1671, 0.3335, 0.9615], ["O", 0.1015, 0.6494, 0.8241], ["Ta", 0.0356, 0.9681, 0.8879], ["O", 0.802, 0.2568, 0.8612], ["O", 0.9788, 0.4946, 0.9609], ["O", 0.5026, 0.0164, 0.9592], ["Sm", 0.1923, 0.0219, 0.6937], ["O", 0.3209, 0.1791, 0.6614], ["Ta", 0.5021, 0.6675, 0.9414], ["O", 0.0783, 0.3998, 0.894], ["Sm", 0.5133, 0.4558, 0.8771], ["O", 0.4509, 0.4904, 0.7163], ["O", 0.427, 0.767, 0.7913], ["Sm", 0.8819, 0.6871, 0.7464], ["O", 0.6457, 0.732, 0.831], ["Sm", 0.4078, 0.3401, 0.7553], ["Ta", 0.6451, 0.6135, 0.7991], ["O", 0.1083, 0.892, 0.8591], ["O", 0.8906, 0.644, 0.8551], ["Sm", 0.6079, 0.1355, 0.7262], ["O", 0.5934, 0.9437, 0.7517], ["O", 0.1319, 0.3334, 0.6578], ["O", 0.1991, 0.8453, 0.661], ["O", 0.073, 0.3641, 0.8365], ["Sm", 0.4784, 0.7001, 0.7486], ["Ta", 0.7257, 0.9135, 0.8481], ["Ta", 0.0109, 0.7512, 0.8265], ["O", 0.3285, 0.4368, 0.8519], ["Sm", 0.4301, 0.1213, 0.9307], ["O", 0.9478, 0.5256, 0.7482], ["Ta", 0.6207, 0.1555, 0.8736], ["Ta", 0.5804, 0.4394, 0.6888], ["O", 0.4037, 0.9925, 0.8826], ["O", 0.6416, 0.9975, 0.8201], ["O", 0.732, 0.6086, 0.7019], ["O", 0.5433, 0.2688, 0.8908], ["O", 0.6524, 0.3687, 0.6603], ["O", 0.1153, 0.4086, 0.7089]]}, "definitions": "The barrier for holes is the channel's valence edge less the insulator's, and that for electrons is the insulator's conduction edge less the channel's. By our own rule, the glass's valence edge passes over one filled level for every 20 anions, which in oxides usually puts it 0.2 to 0.7 eV under the highest, and with nitrogen can put it further. Its conduction edge passes over up to as many empty levels that are spread over fewer than ten atoms.", "run_times": ["r²SCAN and HSE06 on the channel's crystal in our DFT code (4 atoms): 11 s on 16 vCPUs (Intel Xeon).", "melt, quench and vibrations of the glass with PET-MAD, 6 runs (93 atoms): 1,441 to 2,507 s each on 4 vCPUs (AMD EPYC).", "r²SCAN relaxation of the glass in our DFT code, 6 runs (93 atoms): 214 to 911 s each on 16 vCPUs (Intel Xeon).", "levels of the glass in our DFT code, once with HSE06 and twice with dielectric-dependent PBE0, 6 runs (93 atoms): 222 to 548 s each on 16 vCPUs (AMD EPYC, Intel Xeon).", "melt and quench of the insulator on the channel with PET-MAD, 10 runs (276 atoms): 1,202 to 2,524 s each on 16 vCPUs (AMD EPYC).", "r²SCAN relaxation of the stack in our DFT code, 10 runs (366 atoms): 435 to 1,155 s each on 16 vCPUs (Intel Xeon)."]}